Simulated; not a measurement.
{"formula": "KBH4", "space_group": "P4_2/nmc", "property": "relaxed structure and ground state", "method": {"name": "vdW-DF-cx", "program": "VASP 6.6.1", "in_general": "The crystal is relaxed with density functional theory in VASP, a plane-wave PAW code, using vdW-DF-cx, a nonlocal van der Waals functional, with spin. DFT starts from a learned potential's guess (PET-MAD or PET-OMat) where that lies near the starting structure, and from the starting structure too where the guess goes far. A few collinear magnetic orders are tried wherever a moment survives, and the relaxation keeps the starting symmetry unless such an order lowers it. All this is at 0 K, for perfectly ordered crystals, without zero-point energy, spin–orbit coupling or a Hubbard U. VASP gives the energies, forces and stresses, and our own optimiser moves the atoms and the cell, with the stress corrected for the finite cutoff.", "caveats": ["At room temperature it is cubic, with its BH₄ ions oriented at random. This is the ordered tetragonal form that it takes when cold."]}, "structure": {"origin_choice": 2, "cell": {"a": 4.691, "c": 6.576}, "sites": [["K", "2a", 0.75, 0.25, 0.75], ["B", "2b", 0.75, 0.25, 0.25], ["H", "8g", 0.25, 0.5347, 0.6416]], "relaxed_in": "vdW-DF-cx", "starting_structure": "a measured one, of the deuterated compound, from the Crystallography Open Database", "before_relaxation": {"space_group": "P4_2/nmc", "origin_choice": 2, "cell": {"a": 4.684, "c": 6.571}, "sites": [["K", "2a", 0.75, 0.25, 0.75], ["B", "2b", 0.75, 0.25, 0.25], ["H", "8g", 0.25, 0.54, 0.644]]}}, "values": {"volume_Å3_per_atom": 12.06, "density_g_per_cm3": 1.24, "formation_energy_eV_per_atom": -0.4, "band_gap_eV": 6.11, "least_direct_gap_eV": 6.12, "magnetic_order": "none"}, "measured": ["Measured at an unlisted temperature: a = 4.684 Å and c = 6.571 Å (Renaudin et al., Journal of Alloys and Compounds 375, 98, 2004; COD 1533050). That crystal had deuterium in place of hydrogen. The relaxed volume is 0.4% larger. In the measured cell, the relaxed fractional coordinates put every atom within 0.03 Å of its measured place."], "notes_on_the_results": {"notes": ["Relaxed KBH₄: space group P4_2/nmc, 12 atoms in the primitive cell, 12.06 Å³ per atom, 1.24 g/cm³", "Neighbours: K has 12 H (4 at 2.77 and 8 at 2.79 Å). B has 4 H at 1.24 Å. H has 1 B at 1.24 Å and 3 K (1 at 2.77 and 2 at 2.79 Å).", "Formation energy: −0.400 eV per atom, from bcc K (space group Im-3m), α-rhombohedral B (space group R-3m) and H₂ molecules.", "Magnetism: no moments survive from a start with parallel spins.", "Band gap (vdW-DF-cx): 6.11 eV, indirect, from Γ to a point near k = (0, 0, 0.17). At their nearest, the two edges' k-points lie 0.17 Å⁻¹ apart. The least direct gap is 6.12 eV, at a point near k = (0, 0, 0.17). Here k is in the reciprocal axes of the conventional cell."]}, "run_times": {"this_calculation": ["VASP, vdW-DF-cx single point, 2 runs (12 atoms): 28 s (36 k-points, spin-polarised, light settings) and 31 s (150 k-points) on 16 vCPUs (AMD EPYC).", "The learned potential PET-OMat, finite-difference Hessian to precondition DFT's relaxation (12 atoms): 8 s on 4 vCPUs (AMD EPYC).", "VASP, vdW-DF-cx relaxation (12 atoms, 36 k-points, 3 steps): 45 s on 16 vCPUs (AMD EPYC).", "VASP, vdW-DF-cx single point with band energies (12 atoms, 64 k-points, bands at 94 k-points): 49 s on 16 vCPUs (AMD EPYC).", "Together these used 41 vCPU-minutes."]}}